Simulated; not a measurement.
{"formula": "C2H3MnN9O", "space_group": "P2_1/c", "property": "dielectric response", "method": {"name": "r²SCAN+rVV10 finite displacements for the vibrations and the Born charges, by forces and Berry phases, and HSE06 perturbation theory for the electronic permittivity, at 0 K, in its magnetic order", "program": "dft", "known_error": "In our tests of this method on magnetic insulators in which HSE06 gave a value, most of them with a U, the electronic permittivity was typically 5% from the measured one (12 crystals, whose mean errors reached 10%), and the static one typically 7% (15, many measured at room temperature, whose mean errors reached 21%), but no tested crystal was molecular or hydrogen-bonded."}, "notes": ["Perturbation theory here doesn't take r²SCAN with spin, so the electronic permittivity is HSE06's, on the same structure.", "Harmonic stretches of bonds to H lie several per cent above the real ones.", "Any group that turns in the real crystal, and would add to the static permittivity, is held here in one orientation.", "The indices and the reflectance, at normal incidence, hold well below the gap and above the vibrations, and the polarisability is by Clausius and Mossotti's relation. A single permittivity is a mean over directions, and the single index and the reflectance follow from the mean electronic permittivity. The principal indices are listed lowest first, and the birefringence is their spread.", "Tensors have x along a and y in the plane of a and b, and a Born tensor is that of the atom at its site's listed position, with a row for each direction of the field. An element's sites are numbered in the structure's order.", "The listed frequencies are harmonic, at Γ and transverse, with each degenerate set given once. Stability away from Γ wasn't calculated.", "The remaining notes are on the crystal's structure and ground state.", "Without a U, the gap in r²SCAN+rVV10 of a compound with moments on an open d shell can be several times too narrow.", "r²SCAN+rVV10 can choose the wrong magnetic order, or give one to a crystal that really has none."], "caution": "The crystal's structure or ground state is in some doubt; see the notes after the results.", "structure": {"cell": {"a": 6.246, "b": 9.622, "c": 11.51, "beta": 115.73}, "sites": [["Mn", "4e", 0.1645, 0.1639, 0.1299], ["C", "4e", 0.1598, 0.5576, 0.9373], ["C", "4e", 0.3157, 0.725, 0.1092], ["O", "4e", 0.3335, 0.1828, 0.0006], ["N", "4e", 0.0113, 0.1334, 0.6532], ["N", "4e", 0.028, 0.0621, 0.2664], ["N", "4e", 0.0886, 0.0543, 0.7601], ["N", "4e", 0.1805, 0.6653, 0.5505], ["N", "4e", 0.1874, 0.0643, 0.3907], ["N", "4e", 0.2907, 0.5937, 0.0626], ["N", "4e", 0.272, 0.5615, 0.6366], ["N", "4e", 0.4484, 0.6064, 0.7396], ["N", "4e", 0.4855, 0.7412, 0.7258], ["H", "4e", 0.264, 0.1231, 0.9235], ["H", "4e", 0.3008, 0.2223, 0.4632], ["H", "4e", 0.3933, 0.5178, 0.1253]], "relaxed_in": "r²SCAN+rVV10", "starting_structure": "a measured one from the Crystallography Open Database"}, "values": {"static_permittivity": 4.78, "electronic_permittivity": 3.0, "ionic_permittivity": 1.79, "refractive_index": 1.73, "principal_refractive_indices": [1.545, 1.804, 1.83], "birefringence": 0.285, "reflectance_below_the_gap": 0.072, "electronic_polarisability_Å3_per_formula_unit": 14.9, "static_permittivity_tensor": [[4.05, 0, 0.21], [0, 5.01, 0], [0.21, 0, 5.29]], "electronic_permittivity_tensor": [[2.45, 0, 0.25], [0, 3.25, 0], [0.25, 0, 3.28]], "born_charges_e": [{"site": "Mn", "mean": 2.46, "tensor": [[2.36, -0.26, 0.11], [0.01, 2.5, -0.33], [0.02, -0.01, 2.51]]}, {"site": "C1", "mean": 1.15, "tensor": [[0.41, 0.07, 0.31], [0.15, 0.54, 0.77], [0.33, 0.6, 2.49]]}, {"site": "C2", "mean": 1.18, "tensor": [[0.42, 0.04, 0.09], [-0.12, 2.28, 0.73], [-0.09, 1.14, 0.84]]}, {"site": "O", "mean": -1.34, "tensor": [[-1.1, 0.01, 0.14], [-0.06, -1.52, 0.15], [0.22, -0.12, -1.41]]}, {"site": "N1", "mean": -0.73, "tensor": [[-0.42, -0.36, 0.16], [-0.18, -0.88, 0.46], [-0.3, -0.27, -0.88]]}, {"site": "N2", "mean": -0.26, "tensor": [[-0.32, 0, 0.29], [0.06, -0.5, 0.56], [0.37, 0.34, 0.03]]}, {"site": "N3", "mean": -0.29, "tensor": [[-0.27, 0.14, -0.25], [-0.07, 0.04, -0.52], [-0.15, -0.42, -0.65]]}, {"site": "N4", "mean": -0.72, "tensor": [[-0.49, 0.02, -0.43], [-0.24, -0.87, -0.32], [-0.18, 0.48, -0.8]]}, {"site": "N5", "mean": -0.8, "tensor": [[-0.44, -0.07, -0.19], [-0.33, -0.97, -0.41], [0.03, 0.29, -0.98]]}, {"site": "N6", "mean": -1.39, "tensor": [[-0.48, 0.04, -0.19], [0.06, -1.71, -0.57], [-0.19, -0.68, -1.97]]}, {"site": "N7", "mean": -0.28, "tensor": [[-0.24, -0.39, 0.04], [-0.22, -0.74, -0.37], [0.08, -0.35, 0.13]]}, {"site": "N8", "mean": -0.23, "tensor": [[-0.13, 0.45, -0.14], [0.22, 0.17, 0.48], [-0.06, 0.58, -0.74]]}, {"site": "N9", "mean": -0.83, "tensor": [[-0.6, -0.41, -0.16], [-0.04, -1.02, 0.47], [-0.51, -0.18, -0.87]]}, {"site": "H1", "mean": 0.67, "tensor": [[0.39, 0, 0.06], [0.03, 0.52, 0.32], [0.13, 0.5, 1.08]]}, {"site": "H2", "mean": 0.74, "tensor": [[0.41, 0.04, 0.03], [0.17, 1.39, 0.43], [0.07, 0.37, 0.4]]}, {"site": "H3", "mean": 0.69, "tensor": [[0.5, -0.12, 0.14], [-0.22, 0.77, -0.71], [0.22, -0.75, 0.82]]}], "infrared_active_frequencies_cm-1": [68, 86, 99, 116, 125, 135, 135, 139, 156, 170, 174, 177, 180, 181, 199, 206, 207, 218, 218, 220, 226, 238, 243, 255, 261, 330, 344, 348, 351, 389, 394, 399, 409, 437, 447, 615, 628, 709, 719, 724, 727, 730, 735, 747, 749, 761, 771, 812, 819, 857, 860, 884, 885, 898, 899, 1044, 1049, 1053, 1055, 1103, 1104, 1112, 1115, 1152, 1153, 1168, 1169, 1179, 1185, 1202, 1202, 1270, 1272, 1297, 1297, 1346, 1358, 1457, 1459, 1540, 1550, 1575, 1578, 1666, 1675, 1704, 1712, 3140, 3155, 3181, 3196, 3347, 3350], "permittivity_that_each_adds": [0.03, 0.0, 0.0, 0.01, 0.01, 0.11, 0.0, 0.1, 0.03, 0.26, 0.1, 0.14, 0.0, 0.01, 0.0, 0.03, 0.0, 0.03, 0.15, 0.1, 0.04, 0.01, 0.04, 0.13, 0.02, 0.0, 0.01, 0.0, 0.05, 0.0, 0.01, 0.0, 0.0, 0.01, 0.0, 0.01, 0.0, 0.02, 0.01, 0.0, 0.0, 0.02, 0.0, 0.0, 0.0, 0.0, 0.01, 0.02, 0.01, 0.0, 0.02, 0.0, 0.0, 0.02, 0.01, 0.0, 0.0, 0.0, 0.0, 0.0, 0.0, 0.0, 0.0, 0.0, 0.0, 0.0, 0.0, 0.0, 0.0, 0.0, 0.0, 0.0, 0.0, 0.0, 0.0, 0.0, 0.0, 0.0, 0.0, 0.02, 0.02, 0.0, 0.0, 0.03, 0.01, 0.01, 0.0, 0.01, 0.01, 0.03, 0.01, 0.01, 0.0], "other_optical_frequencies_cm-1": [43, 76, 86, 86, 99, 111, 121, 123, 133, 143, 158, 164, 170, 180, 183, 185, 189, 193, 205, 208, 210, 214, 221, 223, 229, 245, 246, 247, 327, 336, 359, 367, 384, 386, 394, 398, 437, 446, 637, 648, 708, 724, 729, 732, 736, 741, 754, 754, 757, 766, 815, 818, 859, 859, 881, 885, 901, 901, 1045, 1048, 1052, 1058, 1102, 1105, 1113, 1116, 1151, 1152, 1166, 1169, 1182, 1182, 1200, 1204, 1271, 1274, 1294, 1295, 1350, 1357, 1452, 1458, 1540, 1546, 1573, 1574, 1666, 1668, 1707, 1710, 3137, 3157, 3183, 3199, 3341, 3349], "highest_polar_longitudinal_frequency_cm-1": 3370}, "ground_state": {"method": "r²SCAN+rVV10", "program": "dft", "energy_above_hull_meV_per_atom": 230, "magnetic_order": "antiferromagnetic"}, "notes_on_the_results": {"notes": ["Of the 1.79 that the ions add to the mean permittivity, 0.26 comes from the vibration at 170 cm⁻¹ (kinetic energy 34% N, 30% Mn and 29% O) and 0.15 from that at 218 cm⁻¹ (53% N, 25% Mn and 20% O). The lowest vibration that adds 0.1 or more is at 135 cm⁻¹ (57% N, 23% Mn and 15% O), and adds 0.11. The polar vibrations' mean frequency, weighted by what each adds and taken over inverse squares, is 205 cm⁻¹. That leaves out those under 135 cm⁻¹, which together add only 0.06.", "The lowest optical vibration's kinetic energy is 80% N and 10% C, and the highest one's 95% H.", "The structure's symmetry forbids piezoelectricity.", "For comparison, the crystal was relaxed again and calculated wholly in PBEsol, with a U of 3.9 eV on Mn, without dispersion forces. Its volume there is 6.5% larger. Its gap on the k-mesh is then 3.40 eV. That gives a mean electronic permittivity of 3.05 and a static one of 4.81, with the lowest vibration at 48 cm⁻¹. That relaxation, and any run in PBEsol with phonons or Berry phases, count in this record's times, but not in its values.", "The remaining notes are on the crystal's structure and ground state.", "Its volume ends 5% smaller than in the measured structure from which it began."]}, "run_times": {"this_property": ["r²SCAN+rVV10 finite-difference Γ-point phonons with their ground state (64 atoms, 24 k-points, spin-polarised): 2.0 h on 16 vCPUs (Intel Xeon).", "r²SCAN+rVV10 single point with Berry-phase polarisation, 97 runs (64 atoms, 45 k-points, spin-polarised): 30 s to 2.7 min each on 16 vCPUs, summing to 2.0 h.", "HSE06 single point (64 atoms, 12 k-points, spin-polarised): 2.0 min on 16 vCPUs (Intel Xeon).", "HSE06 DFPT permittivity and Born charges with their ground state (64 atoms, 12 k-points, further k-points of its own for the field's response, spin-polarised): 22 min on 32 vCPUs (Intel Xeon).", "PBEsol+U single point, 2 runs (64 atoms, spin-polarised): 10 s (16 k-points) and 52 s (60 k-points) on 16 vCPUs.", "PBEsol+U relaxation (64 atoms, 16 k-points, spin-polarised, 9 steps): 52 s on 16 vCPUs (Intel Xeon).", "PBEsol+U single point with band energies, 2 runs (64 atoms, 60 k-points, spin-polarised): 45 s (bands at 38 k-points) and 80 s (bands at 94 k-points) on 16 vCPUs.", "PBEsol+U DFPT Γ-point phonons, permittivity and Born charges with their ground state (64 atoms, 16 k-points, further k-points of its own for the field's response, spin-polarised): 12 min on 16 vCPUs (Intel Xeon).", "Together these used 81 vCPU-hours."]}}